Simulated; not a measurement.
{"material": "amorphous SiO₂/largely crystalline HfO₂ with an oxide layer of 50% Ca and 50% Dy", "family": "dipole layers between amorphous silica and largely crystalline hafnia", "design": {"dopant": "Ca", "codopant": "Dy", "share": 50}, "added_cations_1e14_per_cm2": {"Ca": 3.63, "Dy": 3.63}, "method": "Learned potentials made this structure. NEP89 quenched the two films, and PET-MAD relaxed them, and then, with every mass set to 25 u, melted the middle of the stack at 5000 K, held it at 3200 K for 4.5 ps, cooled it to 1400 K in 9 ps and then to 100 K, and relaxed it. r²SCAN in our DFT code at 500 eV (PAW, Γ point, dipole correction) then relaxed it for up to 12 steps, towards 0.12 eV/Å. Atoms tagged 0 stayed where the potentials put them, and those tagged 2 moved as one body. The undoped stacks' and crystalline oxides' values were calculated beforehand in our DFT code, with the same PAW files. A threshold shift is the vacuum step of a blank, which is the same stack with a layer of HfO₂, less this stack's. The learned potential is poor for open 4f shells, so it melted Y in place of Dy, and only the DFT relaxation tells the two apart. There Dy is trivalent, with its 4f electrons held in the core, so their levels are left out of the gap.", "check_against_measurements": "This method missed its check: for six elements, differences between mean shifts were 0.32 V off, where 0.25 was allowed and predicting no change gives 0.44. That supports a large change's direction, and not its size. The other quantities are unchecked. No measured shift was compared for Ca. Measured with Dy alone, in other stacks: about −0.25 V from a 1 nm cap, of which an unknown share reached the interface (Van Elshocht et al., Journal of Vacuum Science and Technology B 27, 209, 2009).", "limits": "There is no silicon channel, gate metal or fixed charge, and the layer was put at the interface by hand. The potentials have no explicit long-range electrostatics. PET-MAD's energies favour large dipoles more than r²SCAN's do, so it probably exaggerates differences between layers. The slab's free faces can set its gap. The melt's height is fixed by an assumed volume for each oxide, which the added thickness mostly repeats.", "note": "This is one small glass. Its step scatters from glass to glass by 0.6 to 1.2 V, depending on the layer, so only the mean of many is a prediction. A state's shares are as our DFT code divides it among the atoms, and another division would give other shares.", "caution": "Some of these results are doubtful; see the notes after them.", "zero_of_the_shifts": "The blank only adds HfO₂ to HfO₂, which should shift nothing, yet its vacuum step lies 0.26 ± 0.05 V from that of the stack with no layer, for an unknown cause. So the zero of these shifts is unsure by about that much, and those from the blank were mostly more negative than the measured ones.", "threshold_shift_of_all_cells_V": {"mean": -0.68, "standard_error": 0.082, "cells": 128, "mean_from_the_stack_with_no_layer": -0.415}, "r2SCAN": {"vacuum_step_hafnia_less_silica_eV": -1.289, "slab_gap_eV": 4.033, "highest_filled_state_shares": {"Si": 0.01, "O": 0.95, "Hf": 0.0, "Ca": 0.01, "Dy": 0.03}, "lowest_empty_state_shares": {"Si": 0.0, "O": 0.4, "Hf": 0.6, "Ca": 0.0, "Dy": 0.0}, "threshold_shift_V": -0.794, "largest_force_left_eV_per_angstrom": 0.1, "dopants": {"Ca": {"effective_coordination_number": 4.18, "oxygen_bond_angstrom": 2.303, "share_of_its_oxygens_on_Si": 0.5, "share_of_its_oxygens_on_Hf": 0.38}, "Dy": {"effective_coordination_number": 4.91, "oxygen_bond_angstrom": 2.242, "share_of_its_oxygens_on_Si": 0.5, "share_of_its_oxygens_on_Hf": 0.5}}, "Si_O_Si_bridges": 41, "oxygens_on_one_Si": 14, "O_O_bonds": 0}, "structure_from_the_learned_potentials": {"cell_angstrom": [10.5, 10.5, 29.0], "elements": "Si Si Si O O Si O Si O O O O O Si O Si O Si O O O Si O O Si O O O O O Si Si Si O Si Si O Si O O O O Si O Si O O O O O Si Si O O O Si Si O O O Si O O Si O O O O O O O O Hf O O O Hf O O O O O O O O O O O Hf Hf O O O O Hf O Hf Hf Hf Hf Hf O O O O Hf O Hf O Hf Hf O O O O Hf O O Hf O Hf Hf Hf O O Hf Hf O Hf Hf O O O O Hf O O O O O O O O O O O Ca O O Dy Ca Dy O Ca Ca O O Dy Dy O O O", "tags": "100000100111101010100010000011111100110000011010001111111110111101101000122212212212222111111221112121211212122211211122211221112212212111221221111111111111111111", "positions_angstrom": [[6.712, 7.047, 16.459], [4.351, 6.326, 8.841], [2.448, 8.462, 7.992], [2.838, 4.144, 6.152], [7.627, 9.33, 5.294], [5.653, 1.527, 7.742], [5.28, 0.605, 9.014], [7.677, 0.293, 5.989], [6.146, 0.677, 6.422], [2.388, 5.413, 12.437], [5.982, 9.368, 12.986], [4.023, 6.078, 10.41], [4.648, 7.17, 12.663], [7.079, 5.138, 6.095], [8.522, 0.738, 12.272], [1.261, 4.443, 6.402], [1.537, 6.045, 9.915], [0.442, 7.311, 6.343], [4.417, 9.319, 10.855], [1.574, 8.473, 6.609], [0.241, 3.421, 5.601], [9.214, 2.897, 5.917], [7.898, 7.571, 13.476], [8.537, 1.519, 5.258], [8.112, 7.9, 5.924], [5.745, 7.101, 8.683], [7.882, 7.853, 7.545], [10.353, 6.924, 7.794], [10.41, 2.412, 11.897], [1.497, 8.463, 11.859], [0.586, 8.904, 10.593], [9.654, 1.165, 11.21], [9.153, 6.48, 10.708], [9.789, 7.942, 10.524], [7.291, 6.694, 8.534], [4.309, 4.074, 6.831], [5.667, 7.072, 17.737], [7.018, 8.753, 14.174], [3.362, 9.729, 8.34], [4.557, 2.524, 7.143], [8.149, 4.062, 5.533], [8.451, 0.153, 7.407], [8.473, 1.536, 8.275], [0.19, 10.429, 10.865], [4.002, 10.408, 9.688], [7.405, 5.312, 7.686], [1.41, 8.626, 9.241], [3.285, 7.091, 7.906], [7.002, 2.208, 8.345], [9.685, 7.836, 5.49], [4.597, 8.728, 12.382], [8.526, 6.057, 13.546], [7.637, 6.634, 10.133], [5.056, 2.754, 11.543], [7.47, 4.878, 13.451], [1.752, 8.905, 13.389], [3.494, 2.48, 11.282], [8.99, 1.428, 9.766], [9.659, 6.027, 14.705], [4.376, 4.826, 8.265], [2.635, 5.318, 10.862], [9.65, 5.311, 9.696], [5.043, 9.875, 17.987], [0.408, 5.702, 8.799], [0.984, 4.418, 8.022], [3.184, 1.091, 10.435], [3.388, 9.371, 13.363], [9.368, 2.627, 7.515], [8.086, 7.864, 16.702], [7.318, 6.586, 5.36], [1.026, 5.926, 5.764], [5.529, 4.662, 5.905], [0.935, 10.049, 19.532], [3.81, 6.373, 21.919], [6.297, 1.127, 23.678], [3.81, 9.872, 21.921], [6.372, 2.734, 19.527], [6.339, 6.373, 21.722], [1.092, 6.369, 21.743], [5.612, 4.666, 19.964], [6.296, 4.624, 23.676], [3.498, 1.119, 23.739], [4.984, 1.097, 20.078], [8.737, 8.121, 23.742], [1.052, 4.62, 23.699], [6.297, 8.129, 23.672], [9.066, 2.866, 21.927], [5.075, 1.566, 14.481], [6.263, 9.864, 19.636], [3.763, 8.054, 18.063], [5.999, 7.852, 15.207], [10.444, 4.603, 20.162], [1.928, 4.303, 18.526], [6.339, 9.88, 21.718], [2.349, 6.37, 23.322], [10.017, 9.811, 18.108], [1.14, 6.139, 19.486], [8.502, 4.455, 17.159], [10.184, 1.118, 22.222], [0.772, 6.43, 15.832], [7.59, 9.871, 23.306], [0.908, 2.418, 14.853], [1.093, 9.871, 21.741], [2.958, 1.875, 16.6], [2.301, 1.378, 19.523], [2.348, 2.868, 23.322], [6.968, 5.452, 16.248], [10.181, 4.618, 22.224], [7.646, 8.386, 19.619], [7.59, 6.371, 23.309], [2.348, 9.87, 23.323], [9.066, 9.869, 21.925], [0.097, 8.082, 20.052], [2.52, 9.678, 18.302], [6.341, 2.869, 21.719], [0.889, 2.856, 19.598], [7.805, 10.002, 14.737], [7.419, 0.902, 19.333], [7.589, 2.867, 23.308], [3.497, 8.12, 23.738], [4.928, 4.622, 22.203], [1.468, 3.349, 16.572], [6.474, 6.475, 19.621], [1.094, 2.864, 21.74], [3.812, 2.871, 21.923], [9.17, 8.004, 18.379], [3.814, 1.019, 18.255], [5.277, 2.498, 17.846], [4.927, 8.124, 22.2], [4.929, 1.122, 22.202], [2.87, 6.948, 19.38], [1.053, 8.121, 23.699], [8.736, 4.617, 23.74], [10.402, 4.716, 16.741], [10.182, 8.12, 22.224], [8.055, 3.35, 18.728], [0.38, 6.99, 17.759], [1.087, 10.214, 14.008], [1.053, 1.122, 23.699], [8.739, 1.117, 23.741], [8.008, 2.833, 16.081], [9.067, 6.37, 21.93], [3.496, 4.622, 23.737], [5.121, 8.073, 20.073], [1.932, 4.934, 15.211], [9.453, 5.917, 12.174], [8.816, 1.252, 17.723], [8.202, 6.047, 18.682], [2.698, 2.37, 12.71], [3.625, 6.36, 14.472], [6.365, 1.154, 12.666], [2.94, 1.109, 14.455], [2.965, 7.199, 16.481], [5.589, 4.945, 12.328], [9.597, 0.803, 14.236], [4.763, 4.638, 14.436], [2.744, 3.727, 10.504], [5.804, 3.204, 15.644], [0.998, 3.764, 13.114], [1.542, 7.602, 14.306], [10.299, 1.134, 20.126], [0.245, 2.315, 17.762]]}, "structure_after_r2SCAN": {"cell_angstrom": [10.5, 10.5, 29.0], "elements": "Si Si Si O O Si O Si O O O O O Si O Si O Si O O O Si O O Si O O O O O Si Si Si O Si Si O Si O O O O Si O Si O O O O O Si Si O O O Si Si O O O Si O O Si O O O O O O O O Hf O O O Hf O O O O O O O O O O O Hf Hf O O O O Hf O Hf Hf Hf Hf Hf O O O O Hf O Hf O Hf Hf O O O O Hf O O Hf O Hf Hf Hf O O Hf Hf O Hf Hf O O O O Hf O O O O O O O O O O O Ca O O Dy Ca Dy O Ca Ca O O Dy Dy O O O", "tags": "100000100111101010100010000011111100110000011010001111111110111101101000122212212212222111111221112121211212122211211122211221112212212111221221111111111111111111", "positions_angstrom": [[6.462, 6.89, 16.425], [4.351, 6.326, 8.841], [2.448, 8.462, 7.992], [2.838, 4.144, 6.152], [7.627, 9.33, 5.294], [5.653, 1.527, 7.742], [5.267, 0.611, 9.02], [7.677, 0.293, 5.989], [6.146, 0.677, 6.422], [2.347, 5.363, 12.43], [5.811, 9.378, 13.057], [4.003, 6.054, 10.404], [4.514, 7.152, 12.669], [7.079, 5.138, 6.095], [8.408, 0.661, 12.249], [1.261, 4.443, 6.402], [1.524, 6.058, 9.91], [0.442, 7.311, 6.343], [4.346, 9.333, 10.882], [1.574, 8.473, 6.609], [0.241, 3.421, 5.601], [9.214, 2.897, 5.917], [7.773, 7.665, 13.434], [8.537, 1.519, 5.258], [8.112, 7.9, 5.924], [5.745, 7.101, 8.683], [7.882, 7.853, 7.545], [10.353, 6.924, 7.794], [10.279, 2.376, 11.899], [1.381, 8.366, 11.839], [0.534, 8.886, 10.563], [9.567, 1.108, 11.218], [9.131, 6.489, 10.692], [9.725, 7.953, 10.416], [7.291, 6.694, 8.534], [4.309, 4.074, 6.831], [5.393, 6.881, 17.687], [6.838, 8.735, 14.227], [3.362, 9.729, 8.34], [4.557, 2.524, 7.143], [8.149, 4.062, 5.533], [8.451, 0.153, 7.407], [8.473, 1.536, 8.275], [0.138, 10.4, 10.889], [3.982, 10.412, 9.686], [7.405, 5.312, 7.686], [1.406, 8.641, 9.237], [3.285, 7.091, 7.906], [7.002, 2.208, 8.345], [9.685, 7.836, 5.49], [4.462, 8.71, 12.407], [8.444, 6.171, 13.508], [7.615, 6.598, 10.128], [4.964, 2.71, 11.567], [7.416, 4.983, 13.358], [1.596, 8.785, 13.378], [3.407, 2.455, 11.272], [8.961, 1.394, 9.761], [9.493, 6.177, 14.729], [4.376, 4.826, 8.265], [2.604, 5.307, 10.854], [9.654, 5.297, 9.716], [4.737, 9.668, 17.952], [0.397, 5.699, 8.8], [0.984, 4.418, 8.022], [3.123, 1.09, 10.388], [3.214, 9.321, 13.358], [9.368, 2.627, 7.515], [7.81, 7.726, 16.713], [7.318, 6.586, 5.36], [1.026, 5.926, 5.764], [5.529, 4.662, 5.905], [0.615, 9.844, 19.512], [3.49, 6.148, 21.888], [5.977, 0.902, 23.647], [3.49, 9.648, 21.89], [6.066, 2.519, 19.493], [6.019, 6.149, 21.69], [0.772, 6.144, 21.711], [5.314, 4.45, 19.922], [5.976, 4.4, 23.645], [3.177, 0.894, 23.708], [4.66, 0.87, 20.046], [8.417, 7.896, 23.711], [0.731, 4.395, 23.668], [5.977, 7.905, 23.64], [8.746, 2.641, 21.896], [4.838, 1.459, 14.46], [5.956, 9.647, 19.604], [3.487, 7.838, 18.073], [5.808, 7.742, 15.171], [10.112, 4.387, 20.124], [1.584, 4.066, 18.478], [6.019, 9.655, 21.686], [2.029, 6.146, 23.291], [9.716, 9.595, 18.093], [0.84, 5.922, 19.483], [8.234, 4.26, 17.103], [9.864, 0.893, 22.191], [0.629, 6.304, 15.842], [7.27, 9.646, 23.275], [0.712, 2.285, 14.761], [0.773, 9.646, 21.71], [2.656, 1.674, 16.572], [1.94, 1.172, 19.452], [2.028, 2.644, 23.29], [6.741, 5.302, 16.205], [9.861, 4.393, 22.193], [7.335, 8.156, 19.618], [7.269, 6.146, 23.278], [2.028, 9.646, 23.291], [8.746, 9.644, 21.894], [-0.205, 7.859, 20.038], [2.226, 9.433, 18.339], [6.021, 2.644, 21.688], [0.504, 2.635, 19.54], [7.599, 9.978, 14.862], [7.094, 0.677, 19.251], [7.269, 2.643, 23.277], [3.177, 7.896, 23.707], [4.608, 4.398, 22.172], [1.159, 3.167, 16.532], [6.173, 6.259, 19.581], [0.774, 2.64, 21.709], [3.492, 2.647, 21.892], [8.878, 7.784, 18.385], [3.492, 0.801, 18.234], [4.942, 2.299, 17.842], [4.607, 7.899, 22.169], [4.609, 0.898, 22.171], [2.594, 6.644, 19.317], [0.733, 7.897, 23.668], [8.415, 4.393, 23.709], [10.114, 4.543, 16.583], [9.862, 7.896, 22.193], [7.726, 3.126, 18.649], [0.084, 6.755, 17.762], [0.891, 10.078, 13.988], [0.733, 0.897, 23.668], [8.419, 0.892, 23.71], [7.678, 2.68, 15.993], [8.747, 6.145, 21.899], [3.176, 4.397, 23.706], [4.794, 7.857, 20.025], [1.736, 4.772, 15.185], [9.446, 6.034, 12.189], [8.429, 0.998, 17.568], [7.904, 5.829, 18.647], [2.566, 2.312, 12.67], [3.456, 6.238, 14.421], [6.246, 1.134, 12.715], [2.711, 0.999, 14.404], [2.709, 7.015, 16.463], [5.523, 4.911, 12.321], [9.444, 0.704, 14.222], [4.627, 4.531, 14.389], [2.696, 3.718, 10.487], [5.482, 3.05, 15.691], [0.903, 3.706, 13.085], [1.412, 7.479, 14.286], [9.962, 0.915, 20.097], [-0.14, 2.14, 17.67]]}, "notes_on_the_results": {"known_limit": "Where our DFT code holds a lanthanide's 4f shell in the core, it uses pslibrary's PAW files with an added f projector. That projector was set by agreement with VASP, so a repeat in VASP isn't wholly independent. "}, "run_times": ["melt and quench of 2 cells with the learned potential PET-MAD, 64 runs (162 atoms): 2,986 to 5,353 s each on 4 vCPUs (AMD EPYC, Intel Xeon).", "r²SCAN relaxation in our DFT code, 128 runs (162 atoms): 137 to 1,012 s each on 16 vCPUs (AMD EPYC, Intel Xeon).", "HSE06 single point in our DFT code, 4 runs (162 atoms): 480 to 729 s each on 16 vCPUs (AMD EPYC)."]}